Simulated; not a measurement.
{"formula": "Sr2Zn(BO3)2", "space_group": "C2/m", "property": "Bader charges", "method": {"name": "r²SCAN, with Bader's analysis of the density", "program": "our DFT code", "known_error": "In our tests on over 100 crystals, our DFT code's and VASP's mean charges of an element differed by 0.01 e in the median, and by about 0.3 e at most, in perchlorates, where our DFT code's match a calculation with all the electrons."}, "notes": ["A Bader charge is not an oxidation state: in a salt it's usually smaller, and in an alloy it also counts how the atoms share the space.", "Our own script averages the atoms' charges, and gives any maximum of the density on a bond between two like atoms of a non-metal or metalloid to those atoms.", "The remaining notes are on the crystal's structure and ground state.", "The gap in r²SCAN is typically 20 to 30% too narrow, by our tests."], "structure": {"cell": {"a": 9.151, "b": 5.118, "c": 6.075, "beta": 117.88}, "sites": [["Sr", "4i", 0.2071, 0, 0.6866], ["Zn", "2a", 0, 0, 0], ["B", "4i", 0.4432, 0, 0.2366], ["O", "4i", 0.2772, 0, 0.1628], ["O", "8j", 0.0299, 0.2677, 0.2727]], "relaxed_in": "r²SCAN", "starting_structure": "a calculated one from the Open Quantum Materials Database"}, "values": {"mean_charges_e": {"Sr": 1.64, "Zn": 1.41, "B": 2.39, "O": -1.58}, "mean_basin_volumes_Å3": {"Sr": 15.7, "Zn": 8.8, "B": 1.6, "O": 13.7}}, "ground_state": {"method": "r²SCAN", "program": "our DFT code", "energy_above_hull_meV_per_atom": 10, "magnetic_order": "none"}, "run_times": {"this_property": ["Our DFT code, r²SCAN single point with Bader charges (11 atoms, 288 k-points): 18 s on 4 vCPUs (AMD EPYC)."]}}